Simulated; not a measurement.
{"formula": "In4Sn3Bi2", "space_group": "C2/m", "property": "relaxed structure and formation energy", "method": {"name": "r²SCAN+rVV10", "program": "dft"}, "notes": ["DFT took every step of the relaxation. No distortion of lower symmetry was looked for, except any that an order of spins or orbitals brings, so the crystal may be unstable against one.", "The values with spin–orbit coupling rest on a further run, with no atom moved. All the others leave it out.", "The hull is built from a list of measured and predicted phases of these elements, in the same method. Most of those were relaxed by a learned potential and then loosely by DFT, which in a few left the potential's cell as it was.", "Without spin–orbit coupling, which lowers free atoms of Tl, Pb, Bi and Po, the cohesive energy is too high.", "The states at the Fermi level are averaged over about 0.1 eV.", "A label such as In1 counts that element's sites, in the structure's order.", "The formation energy is relative to fcc In, grey Sn and rhombohedral Bi.", "Our list of phases has no other structure of this formula, so none was compared."], "caution": "Some of these results are doubtful; see the notes after them.", "values": {"formation_energy_eV_per_atom": 0.063, "energy_above_hull_meV_per_atom": 81, "cohesive_energy_eV_per_atom": 2.83, "band_gap_eV": 0.0, "states_at_fermi_level_per_eV_per_atom": 0.48, "unenhanced_sommerfeld_coefficient_mJ_per_K2_per_mol_of_atoms": 1.13, "density_g_per_cm3": 7.97, "volume_Å3_per_atom": 28.54, "magnetic_order": "none", "formation_energy_with_spin_orbit_eV_per_atom": 0.062, "band_gap_with_spin_orbit_eV": 0.0, "states_at_fermi_level_with_spin_orbit_per_eV_per_atom": 0.47, "dimensions_of_bonding": 3, "is_polar": false, "nearest_neighbours_Å": {"In–Sn": 2.97, "In–In": 3.01, "Sn–Bi": 3.13}, "neighbours": {"In1": "3 In (1 at 3.01 and 2 at 3.16 Å), 4 Sn (1 at 3.04, 2 at 3.17 and 1 at 3.28 Å) and 1 Bi at 3.42 Å", "In2": "4 Sn (1 at 2.97, 2 at 3.15 and 1 at 3.24 Å), 3 Bi (1 at 3.20 and 2 at 3.30 Å) and 1 In at 3.22 Å", "Sn1": "6 In (2 at 2.97 and 4 at 3.15 Å) and 2 Bi at 3.48 Å", "Sn2": "5 In at 3.04 to 3.28 Å and 3 Bi (1 at 3.13 and 2 at 3.23 Å)", "Bi": "4 Sn (1 at 3.13, 2 at 3.23 and 1 at 3.48 Å) and 4 In (1 at 3.20, 2 at 3.30 and 1 at 3.42 Å)"}, "lowest_mixture_of_other_formulas": [{"formula": "InBi", "space_group": "F-43m", "share_of_atoms": 0.444, "formation_energy_eV_per_atom": -0.04, "structure_is_from": "the Materials Project"}, {"formula": "Sn", "share_of_atoms": 0.333}, {"formula": "In", "share_of_atoms": 0.222}], "energy_above_that_mixture_meV_per_atom": 81}, "structure": {"cell": {"a": 7.116, "b": 5.42, "c": 13.597, "beta": 101.58}, "sites": [["In", "4i", 0.1682, 0, 0.4485], ["In", "4i", 0.4112, 0, 0.0999], ["Sn", "2a", 0, 0, 0], ["Sn", "4i", 0.4942, 0, 0.6571], ["Bi", "4i", 0.1574, 0, 0.7735]], "relaxed_in": "r²SCAN+rVV10", "before_relaxation": {"source": "a calculated one from the Alexandria database", "space_group": "C2/m", "cell": {"a": 7.282, "b": 5.661, "c": 13.233, "beta": 99.29}, "sites": [["In", "4i", 0.1721, 0, 0.4492], ["In", "4i", 0.4023, 0, 0.0988], ["Sn", "2a", 0, 0, 0], ["Sn", "4i", 0.4843, 0, 0.6592], ["Bi", "4i", 0.1339, 0, 0.769]]}}, "notes_on_the_results": {"notes": ["Started from a learned potential's guess instead, DFT relaxes the crystal into another form, which isn't clearly lower.", "The InBi in the mixture lies 13 meV per atom below a measured form, which is in space group P4/nmm (COD 9008957).", "No moments survive from a start with parallel spins."], "on_the_method": {"known_error": "On compounds with a large volume per atom in our tests, it missed measured formation enthalpies by 0.06 eV per atom and volumes by 1.7% on average. Its competing phases and elements may have used any of our builds. Put on one zero, their energies agreed within 0.13 meV per atom in nine of ten, but about one magnetic run in fifty ended in another state."}}, "run_times": {"relaxation_and_ground_state": ["The learned potential PET-MAD, first guess at the structure, which DFT may not use (9 atoms): 12 s on 4 vCPUs (AMD EPYC).", "r²SCAN+rVV10 single point, 5 runs (9 atoms): from 8 s (120 k-points, light settings) to 16 s (48 k-points, spin-polarised) on 4 vCPUs (AMD EPYC), summing to 63 s.", "r²SCAN+rVV10 single point, 11 runs: from 6 s (9 atoms, 120 k-points, spin-polarised, light settings) to 18 s (18 atoms, 64 k-points, spin-polarised, light settings) on 16 vCPUs (AMD EPYC), summing to 2.0 min.", "r²SCAN+rVV10 relaxation, 6 runs (9 atoms): from 7 s (64 k-points, 2 steps) to 28 s (392 k-points, 7 steps) on 16 vCPUs (AMD EPYC), summing to 1.8 min.", "r²SCAN+rVV10 single point with band energies (9 atoms, 192 k-points, bands at 216 k-points): 19 s on 16 vCPUs (AMD EPYC).", "r²SCAN+rVV10 single point with density of states (9 atoms, 100 k-points, 800-point k-mesh for the density of states): 15 s on 16 vCPUs (AMD EPYC).", "r²SCAN+rVV10+SOC single point with density of states (9 atoms, 100 k-points, 800-point k-mesh for the density of states): 43 s on 16 vCPUs (AMD EPYC).", "Together these used 88 vCPU-minutes."]}}